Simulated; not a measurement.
{"layers_of": "CN", "formula": "CN", "series": "Only the coverage changes.", "face": "MnP-type RhSi(011)", "about": "Part of a network of reactions for the thermal atomic layer deposition of RhSi on itself. The slab was cut from the crystal at rev-vdW-DF2's lattice (a = 5.570, b = 3.107, c = 6.393 Å), and is 7.0 Å thick, with its lowest 50% of atoms held and Si outermost. In rev-vdW-DF2 it had the lowest surface energy of 38 endings of 9 low-index faces that aren't polar, each in its smallest cell, at chemical potentials midway between those of the film's equilibria with its two neighbouring solids. In rev-vdW-DF2's tests of this slab with Cl, CO and an adatom, a finer k-mesh than the energies' moved an energy of adsorption by up to 0.02 eV (1.2%), and more held layers by 0.05 eV (3.8%), where the percentages are of those energies' mean size. The film is taken to be this form of the crystal, though it may grow in another, or be amorphous.", "method": "Plane-wave PAW DFT in our DFT code. rev-vdW-DF2 made the structures and vibrations, from starts that learned potentials proposed, and r²SCAN+rVV10, optB88-vdW and RPBE are single points on those structures. optB88-vdW is close kin to rev-vdW-DF2, so their agreement shows little. RPBE has no dispersion, so it binds large fragments too weakly, to the slab and to each other. A star marks what is adsorbed. Energies are electronic, with no zero-point energy unless they say so. PET-MAD ran with D3 dispersion. The slab is Rh48Si48, with its lowest 48 atoms held, in a cell of 1.58 nm² by 25 Å, with a dipole correction. Its k-mesh is 2×2 shifted for structures and 2×2 shifted for energies, which are extrapolated from a Gaussian smearing of 0.2 eV. Each energy had a search for lower electronic states. rev-vdW-DF2's also tested for a magnet, and the other methods have spin only where it found one. Each layer is the lowest that was found with every copy whole and touching the slab, and with no atom of the slab over about 1.8 Å from its site. It has to repeat with the cell, so an order that doesn't fit is missed. Copies may not come within bonding distance, of about 1.25 single bonds, except by metal, Si or B atoms, or as bare P. Nothing here tests a layer against breaking up, or against a compound of the film.", "known_errors": ["Against 9 binding energies of H, O and small molecules on Ru, Rh and Ir, derived from measurements, the mean absolute error was 0.33 eV (29% of the mean size) in rev-vdW-DF2, 0.49 (43%) in r²SCAN+rVV10, 0.33 (29%) in optB88-vdW and 0.29 (25%) in RPBE. In rev-vdW-DF2, all of them were too strong. RPBE's error is mostly that of NH₃ and two alkanes, which it binds too weakly or not at all. In rev-vdW-DF2, 7 differences between them of over 0.2 eV (0.61 on average) were 25% off, and 100% had the right sign. So rev-vdW-DF2 missed our pass mark (0.2 eV and 25%, with differences under 50% off and 85% right in sign). Trends between faces are barely tested. No measured case had a halogen, a precursor or a large ligand, or was on Mo or a compound.", "Against the 7 densest layers seen in vacuum on Ru and Rh, the mean absolute error was 0.10 of a layer (17% of the mean size) in rev-vdW-DF2, 0.14 (23%) in r²SCAN+rVV10, 0.10 (17%) in optB88-vdW and 0.08 (14%) in RPBE. Ours end where one more molecule binds by under 30 kT, partly at assumed temperatures, and Cl's and Br's were 56% and 31% too dense in rev-vdW-DF2, though slow sticking may limit the measured ones. Against 2 measured falls of binding with coverage on Ru, the mean absolute error was 0.18 eV (41% of the mean size) in rev-vdW-DF2, 0.15 (34%) in r²SCAN+rVV10, 0.18 (40%) in optB88-vdW and 0.07 (16%) in RPBE. So rev-vdW-DF2 met our pass mark (20% in the layers, and 0.2 eV and 50% in the falls). No measured case was of a large ligand, or on Mo or a compound.", "For 42 random fragments and faces, a search twice as long from another seed differed by 0.010 eV a copy on average over 216 counts (4% of their mean change with coverage), and 0.24 at worst, where no atom of the slab had moved by over 0.8 Å. Where one had, it was 0.037 eV a copy on average over 69 counts (11% of their mean change with coverage), and 0.23 at worst.", "In 54 random cases with no spin in the narrower cells, VASP's r²SCAN+rVV10 gave the changes in a copy's mean energy with coverage within 0.011 eV of this program's on average (2.4% of their mean size), and 0.05 eV at worst."], "search": "At each count the learned potential PET-MAD began 80 to 96 relaxations, of ordered and random arrangements and of changes to the lowest. Another learned potential also ranked the lowest, with short anneals. DFT relaxed up to 5 of each count, and a lower one may exist.", "reaction": "CH4(g) + NH3(g) → CN* + 3.5 H2(g)", "how_to_read": "A further copy's energy is the mean for those added since the row before. Structures have z from the clean slab's highest atom. Only the last listed copy vibrates, with everything else still, and it needn't be a typical one.", "clean_face_in_rev-vdW-DF2": {"sides_Å": [[13.22, 0.0], [-5.57, 11.98]], "repeats_of_its_smallest_cell": 4, "work_function_eV": 4.84, "highest_atoms_Å": "Si 11.71 0.80 -1.38; Si 7.02 3.80 -1.38; Si -2.37 9.79 -1.38; Si 2.32 6.80 -1.38; Si 4.75 9.46 -1.38; Si 5.62 0.48 -1.38; Si 9.45 6.47 -1.38; Si 0.93 3.47 -1.38; Rh 2.45 9.17 -0.78; Rh 3.32 0.18 -0.78; Rh 7.15 6.17 -0.78; Rh -1.38 3.18 -0.78; Rh 7.72 1.59 -0.78; Rh 3.02 4.59 -0.78; Rh 6.85 10.58 -0.78; Rh -1.67 7.58 -0.78; Rh 4.15 11.64 -0.54; Rh 5.02 2.65 -0.54; Rh 8.85 8.64 -0.54; Rh 0.33 5.65 -0.54; Rh 4.55 7.17 -0.54; Rh -0.15 10.17 -0.54; Rh 9.24 4.18 -0.54; Rh 0.72 1.18 -0.54; Si 9.94 1.96 0.00; Si 5.25 4.96 0.00; Si -4.14 10.95 0.00; Si 0.55 7.96 0.00; Si 1.85 11.34 0.00; Si 2.72 2.35 0.00; Si 6.54 8.35 0.00; Si -1.97 5.35 0.00"}, "layers": [{"copies": 1, "per_nm²": 0.6, "each_further_copy_eV": {"rev-vdW-DF2": 2.5, "r²SCAN+rVV10": 2.78, "optB88-vdW": 2.31, "RPBE": 2.7, "range": "0.47 eV, 18% of their mean size (0.47 eV without RPBE)", "signs": "agree"}, "in_rev-vdW-DF2": {"copies_by_their_bonds": {"C to 1 Si": 1}, "bonds_to_the_slab_Å": {"C–Si": "1.85"}, "mean_bader_charge_e": -0.85, "work_function_eV": 5.54, "largest_move_of_a_slab_atom_Å": 0.21, "the_last_copy's_wavenumbers_cm-1": "52 57 296 326 407 2162", "structure_Å": "C 10.24 1.74 2.03; N 10.42 1.60 3.17"}}, {"copies": 4, "per_nm²": 2.5, "each_further_copy_eV": {"rev-vdW-DF2": 2.6, "r²SCAN+rVV10": 2.9, "optB88-vdW": 2.43, "RPBE": 2.92, "range": "0.49 eV, 18% of their mean size (0.47 eV without RPBE)", "signs": "agree"}, "mean_of_all_copies_eV": {"rev-vdW-DF2": 2.57, "r²SCAN+rVV10": 2.87, "optB88-vdW": 2.4, "RPBE": 2.87}, "in_rev-vdW-DF2": {"copies_by_their_bonds": {"C to 1 Si": 3, "C to 1 Rh; N to 1 Si": 1}, "bonds_to_the_slab_Å": {"C–Rh": "1.98", "C–Si": "1.85", "N–Si": "1.90"}, "to_the_nearest_other_copy_Å": "3.98 to 5.46", "mean_bader_charge_e": -0.82, "work_function_eV": 6.71, "largest_move_of_a_slab_atom_Å": 0.26, "the_last_copy_is_bonded": "C to 1 Si", "the_last_copy's_wavenumbers_cm-1": "50 52 292 317 418 2169", "structure_Å": "C 3.11 7.59 1.04; N 2.00 7.90 1.41; C -3.83 10.73 2.01; N -3.60 10.58 3.15; C 10.22 1.74 2.00; N 10.42 1.58 3.14; C 5.58 4.65 2.05; N 5.80 4.45 3.18"}}, {"copies": 8, "per_nm²": 5.1, "each_further_copy_eV": {"rev-vdW-DF2": 2.69, "r²SCAN+rVV10": 2.94, "optB88-vdW": 2.65, "RPBE": 3.37, "range": "0.72 eV, 25% of their mean size (0.29 eV without RPBE)", "signs": "agree"}, "mean_of_all_copies_eV": {"rev-vdW-DF2": 2.63, "r²SCAN+rVV10": 2.91, "optB88-vdW": 2.52, "RPBE": 3.12}, "in_rev-vdW-DF2": {"copies_by_their_bonds": {"C to 1 Rh and 1 Si; N to 1 Si": 5, "C to 2 Rh; N to 1 Si": 2, "C to 1 Si": 1}, "bonds_to_the_slab_Å": {"C–Rh": "1.97 to 2.48", "C–Si": "1.85 to 2.17", "N–Si": "1.88 to 1.91"}, "to_the_nearest_other_copy_Å": "3.15 to 3.71", "mean_bader_charge_e": -0.82, "work_function_eV": 6.29, "largest_move_of_a_slab_atom_Å": 0.28, "the_last_copy_is_bonded": "C to 1 Si", "the_last_copy's_wavenumbers_cm-1": "52 80 299 329 416 2173", "structure_Å": "C 3.09 7.64 1.02; N 1.97 7.97 1.35; C 5.46 3.08 1.30; N 5.56 4.13 1.90; C 0.15 10.65 1.29; N 1.04 11.20 1.89; C 5.20 10.53 1.02; N 5.97 9.66 1.37; C 9.44 4.75 1.24; N 10.32 5.28 1.87; C -4.04 9.14 1.30; N -3.90 10.19 1.88; C 0.96 1.77 1.32; N 1.88 2.31 1.90; C 10.25 1.82 2.08; N 10.52 1.73 3.22"}}, {"copies": 12, "per_nm²": 7.6, "mean_of_all_copies_eV": {"rev-vdW-DF2": 2.7, "r²SCAN+rVV10": 2.98, "optB88-vdW": 2.55, "RPBE": 3.17}, "in_rev-vdW-DF2": {"copies_by_their_bonds": {"C to 1 Si": 5, "C to 1 Rh and 1 Si; N to 1 Si": 2, "C to 2 Rh; N to 1 Si": 2, "C to 1 Rh; N to 1 Si": 1, "C to 2 Rh and 1 Si; N to 1 Si": 1, "C to 2 Rh": 1}, "bonds_to_the_slab_Å": {"C–Rh": "1.90 to 2.49", "C–Si": "1.84 to 2.37", "N–Si": "1.77 to 1.85"}, "to_the_nearest_other_copy_Å": "2.75 to 3.74", "mean_bader_charge_e": -0.8, "work_function_eV": 7.5, "largest_move_of_a_slab_atom_Å": 1.62, "the_last_copy_is_bonded": "C to 2 Rh; N to 1 Si", "the_last_copy's_wavenumbers_cm-1": "142 266 388 402 510 1810", "structure_Å": "C 8.28 2.15 0.80; N 9.15 2.44 1.60; C -0.70 7.86 0.72; N 0.08 8.11 1.61; C 5.91 8.39 2.05; N 5.42 8.47 3.10; C 2.08 5.54 0.80; N 2.24 6.39 1.68; C -4.27 10.95 2.14; N -4.47 10.97 3.29; C 5.53 4.64 2.01; N 5.79 4.43 3.13; C -0.99 4.34 0.76; N -1.53 4.93 1.69; C 2.31 2.44 2.01; N 1.95 2.63 3.10; C 9.07 7.69 1.33; N 9.50 6.80 2.01; C -1.46 11.36 1.00; N -1.05 10.95 2.02; C 1.98 11.39 2.04; N 2.22 11.41 3.19; C 6.03 11.44 0.96; N 5.64 12.32 1.69"}}, {"copies": 14, "per_nm²": 8.8, "mean_of_all_copies_eV": {"rev-vdW-DF2": 2.8, "r²SCAN+rVV10": 3.08, "optB88-vdW": 2.65, "RPBE": 3.3}, "in_rev-vdW-DF2": {"copies_by_their_bonds": {"C to 1 Rh and 1 Si; N to 1 Si": 6, "C to 1 Si": 5, "C to 2 Rh": 3}, "bonds_to_the_slab_Å": {"C–Rh": "1.88 to 2.33", "C–Si": "1.83 to 2.43", "N–Si": "1.79 to 1.83"}, "to_the_nearest_other_copy_Å": "2.85 to 3.05", "mean_bader_charge_e": -0.71, "work_function_eV": 7.92, "largest_move_of_a_slab_atom_Å": 1.23, "the_last_copy_is_bonded": "C to 2 Rh", "the_last_copy's_wavenumbers_cm-1": "148 164 315 341 419 2008", "structure_Å": "C 12.96 0.95 1.29; N 11.97 0.97 1.97; C 3.30 10.99 1.20; N 2.32 11.07 1.90; C 6.28 8.70 2.09; N 6.19 9.09 3.18; C -3.92 10.68 2.12; N -3.67 10.54 3.25; C 8.46 1.99 0.82; N 9.33 2.13 1.65; C 9.35 7.80 1.25; N 9.98 7.07 1.97; C 0.26 8.09 2.13; N 0.02 8.33 3.25; C -1.42 3.95 0.83; N -1.50 4.77 1.72; C 2.62 2.25 2.12; N 2.57 2.03 3.26; C 7.78 5.23 1.05; N 8.12 4.79 2.09; C 4.28 0.02 1.01; N 5.22 0.08 1.76; C 1.92 4.95 0.94; N 1.40 5.12 1.99; C 5.07 4.62 2.08; N 4.97 4.38 3.22; C 3.07 8.12 0.95; N 3.55 7.49 1.83"}}, {"copies": 16, "per_nm²": 10.1, "mean_of_all_copies_eV": {"rev-vdW-DF2": 2.81, "r²SCAN+rVV10": 3.12, "optB88-vdW": 2.65, "RPBE": 3.32}, "in_rev-vdW-DF2": {"copies_by_their_bonds": {"C to 1 Si": 8, "C to 2 Rh": 4, "C to 2 Rh; N to 1 Rh and 1 Si": 4}, "bonds_to_the_slab_Å": {"C–Rh": "1.96 to 2.41", "C–Si": "1.83 to 1.84", "N–Rh": "2.38", "N–Si": "1.86"}, "to_the_nearest_other_copy_Å": "2.72 to 3.04", "mean_bader_charge_e": -0.67, "work_function_eV": 8.72, "largest_move_of_a_slab_atom_Å": 0.76, "the_last_copy_is_bonded": "C to 2 Rh; N to 1 Rh and 1 Si", "the_last_copy's_wavenumbers_cm-1": "228 310 360 384 487 1855", "structure_Å": "C 1.78 4.81 1.00; N 1.00 4.98 1.88; C -4.98 10.98 2.45; N -5.43 11.03 3.53; C 4.41 4.99 2.45; N 3.96 5.04 3.52; C 5.61 10.81 1.00; N 4.83 10.97 1.88; C -1.47 10.70 0.89; N -2.55 11.12 1.23; C 9.11 2.00 2.45; N 8.65 2.04 3.52; C 11.11 5.10 2.11; N 10.98 4.85 3.24; C -0.28 7.99 2.45; N -0.74 8.03 3.52; C 6.48 1.82 1.00; N 5.70 1.98 1.88; C 1.72 11.09 2.11; N 1.59 10.84 3.24; C 3.23 7.70 0.89; N 2.15 8.12 1.23; C -2.91 7.81 1.00; N -3.69 7.98 1.88; C 7.92 4.71 0.89; N 6.85 5.12 1.23; C 6.41 8.09 2.11; N 6.28 7.85 3.24; C 2.59 2.10 2.11; N 2.46 1.85 3.24; C 12.62 1.71 0.89; N 11.54 2.13 1.23"}}, {"copies": 17, "per_nm²": 10.7, "mean_of_all_copies_eV": {"rev-vdW-DF2": 2.95, "r²SCAN+rVV10": 3.27, "optB88-vdW": 2.79, "RPBE": 3.47}, "in_rev-vdW-DF2": {"copies_by_their_bonds": {"C to 1 Si": 8, "C to 2 Rh": 4, "C to 2 Rh; N to 1 Rh and 1 Si": 4, "C to 1 Rh and 1 Si": 1}, "bonds_to_the_slab_Å": {"C–Rh": "1.95 to 2.40", "C–Si": "1.83 to 1.88", "N–Rh": "2.31 to 2.42", "N–Si": "1.82 to 1.86"}, "to_the_nearest_other_copy_Å": "2.64 to 3.13", "mean_bader_charge_e": -0.68, "work_function_eV": 8.78, "largest_move_of_a_slab_atom_Å": 0.84, "the_last_copy_is_bonded": "C to 2 Rh; N to 1 Rh and 1 Si", "the_last_copy's_wavenumbers_cm-1": "252 310 365 386 487 1852", "structure_Å": "C 1.77 4.80 0.98; N 0.98 4.91 1.86; C -4.90 11.04 2.54; N -5.40 10.96 3.59; C 4.37 5.00 2.48; N 3.94 5.10 3.55; C 5.65 11.10 1.07; N 4.95 11.47 1.95; C -1.42 10.81 0.89; N -2.47 11.30 1.23; C 9.07 2.08 2.47; N 8.56 2.19 3.51; C 11.06 5.18 2.10; N 10.92 4.98 3.24; C -0.12 7.88 2.53; N -0.25 7.81 3.69; C 6.44 1.75 0.98; N 5.63 1.87 1.84; C 1.80 11.07 2.11; N 1.76 10.83 3.26; C 3.19 7.66 0.86; N 2.13 8.12 1.18; C -2.59 8.16 1.04; N -2.82 8.61 2.10; C 7.88 4.54 0.88; N 6.78 4.87 1.24; C 7.73 7.63 1.33; N 8.25 7.01 2.18; C 5.45 8.63 2.37; N 4.94 8.55 3.42; C 2.59 2.14 2.11; N 2.44 1.92 3.25; C 12.62 1.79 0.90; N 11.54 2.21 1.24"}}, {"copies": 18, "per_nm²": 11.4, "mean_of_all_copies_eV": {"rev-vdW-DF2": 3.09, "r²SCAN+rVV10": 3.42, "optB88-vdW": 2.92, "RPBE": 3.61}, "in_rev-vdW-DF2": {"copies_by_their_bonds": {"C to 1 Si": 9, "C to 2 Rh": 4, "C to 2 Rh; N to 1 Rh and 1 Si": 4, "C to 1 Rh and 1 Si": 1}, "bonds_to_the_slab_Å": {"C–Rh": "1.95 to 2.41", "C–Si": "1.83 to 1.87", "N–Rh": "2.31 to 2.37", "N–Si": "1.82 to 1.85"}, "to_the_nearest_other_copy_Å": "2.60 to 3.15", "mean_bader_charge_e": -0.68, "work_function_eV": 8.91, "largest_move_of_a_slab_atom_Å": 1.06, "the_last_copy_is_bonded": "C to 2 Rh; N to 1 Rh and 1 Si", "the_last_copy's_wavenumbers_cm-1": "259 328 363 394 512 1861", "structure_Å": "C 1.85 5.18 1.08; N 1.19 5.63 1.96; C -4.90 11.07 2.56; N -5.39 11.03 3.62; C 4.46 5.04 2.57; N 3.98 5.03 3.64; C 5.64 11.09 1.06; N 4.93 11.46 1.93; C -1.41 10.74 0.86; N -2.48 11.17 1.21; C 9.13 2.08 2.52; N 8.87 2.22 3.65; C 11.13 5.20 2.11; N 11.06 5.07 3.27; C -0.12 8.12 2.58; N -0.26 8.24 3.73; C 6.62 1.96 0.97; N 6.17 2.36 1.99; C 1.78 11.17 2.10; N 1.74 11.00 3.25; C 3.20 7.74 0.85; N 2.15 8.23 1.17; C -2.60 8.12 1.03; N -2.82 8.55 2.11; C 7.94 4.64 0.88; N 6.87 5.02 1.25; C 7.72 7.72 1.47; N 8.23 7.11 2.34; C 5.39 8.66 2.38; N 4.86 8.57 3.42; C 1.11 2.88 2.37; N 0.42 2.87 3.31; C 3.44 1.76 2.08; N 3.93 1.19 2.97; C 12.52 1.72 0.83; N 11.45 2.17 1.15"}}, {"copies": 20, "per_nm²": 12.6, "mean_of_all_copies_eV": {"rev-vdW-DF2": 3.3, "r²SCAN+rVV10": 3.65, "optB88-vdW": 3.14, "RPBE": 3.86}, "in_rev-vdW-DF2": {"copies_by_their_bonds": {"C to 1 Si": 8, "C to 2 Rh; N to 1 Rh and 1 Si": 4, "C to 2 Rh": 4, "C to 1 Rh and 1 Si": 4}, "bonds_to_the_slab_Å": {"C–Rh": "1.94 to 2.30", "C–Si": "1.83 to 1.94", "N–Rh": "2.28", "N–Si": "1.82"}, "to_the_nearest_other_copy_Å": "2.68 to 2.73", "mean_bader_charge_e": -0.67, "work_function_eV": 9.06, "largest_move_of_a_slab_atom_Å": 0.89, "the_last_copy_is_bonded": "C to 1 Rh and 1 Si", "the_last_copy's_wavenumbers_cm-1": "149 194 256 316 470 1988", "structure_Å": "C 1.54 2.68 2.35; N 1.05 2.53 3.40; C 5.36 8.67 2.35; N 4.87 8.52 3.40; C 10.06 5.68 2.36; N 9.57 5.53 3.40; C 0.66 11.67 2.36; N 0.17 11.52 3.40; C 3.20 7.70 0.81; N 2.15 8.17 1.16; C -0.62 1.70 0.81; N -1.67 2.18 1.15; C -1.49 10.69 0.81; N -2.54 11.16 1.16; C 7.90 4.70 0.81; N 6.85 5.17 1.16; C 5.86 11.23 1.10; N 5.79 11.58 2.22; C 2.04 5.23 1.10; N 1.97 5.59 2.22; C 6.73 2.24 1.10; N 6.67 2.59 2.22; C -2.66 8.23 1.10; N -2.73 8.59 2.22; C -0.07 7.97 2.64; N -0.20 7.86 3.80; C 9.32 1.98 2.64; N 9.19 1.87 3.80; C -4.77 10.97 2.64; N -4.90 10.85 3.80; C 4.62 4.98 2.64; N 4.49 4.86 3.80; C 4.03 1.88 1.32; N 3.95 1.43 2.42; C 7.86 7.87 1.32; N 7.77 7.42 2.41; C -0.67 4.87 1.32; N -0.75 4.42 2.41; C 3.16 10.86 1.32; N 3.07 10.42 2.41"}}], "denser_layers": "With 21 copies PET-MAD's relaxations left no such layer: two copies came within bonding distance (23 starts); one of the slab's atoms left its site (9 starts). DFT didn't try that count. So the last row is where the search ended, and a real layer may saturate before or after it.", "unevenness": "In rev-vdW-DF2 these counts lie above patches of a thinner and a denser layer: 14 (0.47 eV a cell). Either the copies gather into islands, or the denser layer rebuilds the face, or the cell or the search missed a lower arrangement.", "lower_structures": ["In rev-vdW-DF2, with 18 in the cell, a start in which one of the slab's atoms left its site ended 2.30 eV a cell lower, so that layer is at best metastable.", "In rev-vdW-DF2, with 20 in the cell, a start in which one of the slab's atoms left its site ended 3.97 eV a cell lower, so that layer is at best metastable."], "whether_the_methods_agree_on_further_copies": {"margin_eV": 0.05, "on_each_member's_sign": {"agree": 3, "disagree": 0}, "on_each_pair's_order": {"agree": 2, "disagree": 0, "too_close_to_tell": 1}}, "doubts": ["Some of these results are doubtful; see the notes after them."], "notes_on_the_results": {"doubts": ["With 12, 14, 17, 18, 20 in the cell, atoms of the slab move by up to 1.6 Å, which the listed structures don't show. So those energies include a lifting of atoms or a rebuilding of the face, which wasn't searched for itself. They can lie several eV a cell above the lowest, so no further copy's energy is listed between such a row and the next."]}, "run_times": ["a search for a fragment's layers with the learned potential PET-MAD (144 atoms): 4,845 s on 16 vCPUs (AMD EPYC).", "anneals by molecular dynamics, and relaxations with a learned potential, and not DFT, 9 runs (98 to 136 atoms): 84 to 141 s each on one shared H100.", "relaxations with a learned potential, and not DFT, 9 runs (98 to 136 atoms): 1 to 3 s each on one shared H100.", "rev-vdW-DF2 relaxation of a slab in our DFT code, 39 runs (96 to 136 atoms): 34 to 614 s each on 16 vCPUs (AMD EPYC).", "rev-vdW-DF2 single point on a slab in our DFT code, with a search for lower electronic states, 11 runs (96 to 136 atoms): 30 to 686 s each on 16 vCPUs (AMD EPYC).", "r²SCAN+rVV10 single point on a slab in our DFT code, with a search for lower electronic states, 10 runs (96 to 136 atoms): 138 to 304 s each on 16 vCPUs (AMD EPYC, Intel Xeon).", "optB88-vdW single point on a slab in our DFT code, with a search for lower electronic states, 10 runs (96 to 136 atoms): 26 to 88 s each on 16 vCPUs (AMD EPYC).", "RPBE single point on a slab in our DFT code, with a search for lower electronic states, 10 runs (96 to 136 atoms): 19 to 65 s each on 16 vCPUs (AMD EPYC, Intel Xeon).", "rev-vdW-DF2 force constants of an adsorbate by finite differences in our DFT code, 9 runs (98 to 136 atoms): 366 to 755 s each on 16 vCPUs (AMD EPYC)."]}